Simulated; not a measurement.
{"formula": "In6S7", "space_group": "P2_1/m", "property": "an insulator's gap by GW with its levels iterated, and r²SCAN's screening held", "method": {"name": "evGW₀, starting from the crystal as relaxed in r²SCAN", "program": "VASP 6.6.1; our DFT code", "as_run": ["evGW₀, by VASP on top of our DFT code's G₀W₀, on the structure that r²SCAN relaxed in our DFT code, without spin–orbit coupling or phonons. The levels in G are iterated, while the orbitals and the screening stay r²SCAN's."], "by_quantity": ["band gap, least direct gap: evGW₀"], "in_general": "The quasiparticle levels are put back into the Green's function until they reproduce themselves, while the orbitals and the screening stay r²SCAN's. That suits s and p semiconductors, and fails where r²SCAN's bands are poor. Spin–orbit coupling and phonons are left out. On nine simple solids it missed measured gaps, with phonons' effect removed, by 0.1 eV on average and 0.4 at worst. Our DFT code calculates the first step and VASP the further cycles. Our own scripts extrapolate the first step in plane waves and k-points, add the cycles' change, and interpolate onto denser bands."}, "notes": ["evGW₀, by VASP on top of our DFT code's G₀W₀, on the structure that r²SCAN relaxed in our DFT code, without spin–orbit coupling or phonons. The levels in G are iterated, while the orbitals and the screening stay r²SCAN's.", "Convergence: the first step is our DFT code's, extrapolated in its k-mesh and basis, with a remainder that is fitted to higher cutoffs in small cells. What the cycles add to it is VASP's, on 3 k-points with the screening cut off at 100 eV. The numerical error is about ±0.12 eV, its largest part from the cycles' k-mesh."], "values": {"band_gap_by_evGW₀_in_eV": 1.14, "least_direct_gap_by_evGW₀_in_eV": 1.14}, "structure": {"cell": {"a": 9.168, "b": 3.906, "c": 17.39, "beta": 101.98}, "sites": [["In", "2e", 0.0239, 0.25, 0.1035], ["In", "2e", 0.0711, 0.25, 0.6238], ["In", "2e", 0.327, 0.25, 0.9689], ["In", "2e", 0.4719, 0.25, 0.7768], ["In", "2e", 0.6442, 0.25, 0.4531], ["In", "2e", 0.8172, 0.25, 0.6875], ["S", "2e", 0.1163, 0.25, 0.8485], ["S", "2e", 0.1671, 0.25, 0.4971], ["S", "2e", 0.2381, 0.25, 0.2286], ["S", "2e", 0.537, 0.25, 0.0894], ["S", "2e", 0.5583, 0.25, 0.5898], ["S", "2e", 0.7511, 0.25, 0.324], ["S", "2e", 0.8313, 0.25, 0.9675]], "relaxed_in": "r²SCAN", "starting_structure": "a measured one from the Crystallography Open Database"}, "notes_on_the_results": {"notes": ["Band gap by evGW₀: 1.14 eV, direct, at the zone-boundary point k = (0, 0, 0.5). Here k is in the reciprocal axes of the conventional cell.", "Between the two edge states r²SCAN gives a gap of 0.47 eV, one step of GW from it gives 1.07 and evGW₀ gives 1.14.", "One step keeps only the share Z of the correction, 0.77 at the top and 0.78 at the bottom, and iterating the levels restores part of the rest.", "Spin–orbit coupling changes r²SCAN's gap by under 0.02 eV, which isn't included."], "on_the_method": {"caveats": ["The numerical error is about ±0.12 eV, its largest part from the cycles' k-mesh."], "uncertainty_of_the_calculation": {"band gap": "0.12 eV"}}}, "run_times": {"this_calculation": ["Our DFT code, G₀W₀@r²SCAN quasiparticle energies with their ground state, 3 runs (26 atoms): from 37 s (6 k-points, 1,503 bands, 100 eV screening cutoff) to 82 s (2 k-points, 3,100 bands, 165 eV screening cutoff) on 16 vCPUs, summing to 3.2 min.", "Our DFT code, G₀W₀@r²SCAN quasiparticle energies with their ground state, 2 runs (26 atoms, 2 k-points): 42 s (1,503 bands, 100 eV screening cutoff) and 71 s (1,656 bands, 105 eV screening cutoff) on 4 vCPUs (AMD EPYC).", "Our DFT code, G₀W₀@r²SCAN quasiparticle energies with their ground state (26 atoms, 2 k-points, 5,967 bands, 260 eV screening cutoff): 2.6 min on 60 vCPUs (AMD EPYC).", "Our DFT code, r²SCAN single point with band energies (26 atoms, 48 k-points, bands at 6 k-points): 7 s on 16 vCPUs (AMD EPYC).", "Our DFT code, r²SCAN+SOC single point with band energies (26 atoms, 24 k-points, with a search for the band edges over many further k-points): 24 s on 16 vCPUs (AMD EPYC)."]}}